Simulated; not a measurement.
{"formula": "TlH2PO4", "space_group": "P-1", "property": "relaxed structure and formation energy", "method": {"name": "r²SCAN", "program": "our DFT code", "known_error": "On oxides and halides in our tests, it missed measured formation enthalpies by 0.07 eV per atom and volumes by 1% on average. Its competing phases and elements may have used any of our builds. Put on one zero, their energies agreed within 0.13 meV per atom in nine of ten, but about one magnetic run in fifty ended in another state."}, "notes": ["The values with spin–orbit coupling rest on a further run, with no atom moved. All the others leave it out. In our tests on six compounds, our DFT code and VASP differed by 0.01 eV per atom on average in the coupling's effect on the formation energy.", "The hull is built from a list of measured and predicted phases of these elements, in the same method. Most of those were relaxed by a learned potential and then loosely by DFT, which in a few left the potential's cell as it was.", "Without spin–orbit coupling, which lowers free atoms of Tl, Pb, Bi and Po, the cohesive energy is too high.", "The formation energy leaves out zero-point energy, which matters with so much hydrogen.", "A label such as Tl1 counts that element's sites, in the structure's order.", "The formation energy is relative to hcp Tl, H₂ molecules, black P (measured enthalpies usually start from red P or else from white P, which lies higher) and O₂ molecules.", "The gap in r²SCAN is typically 20 to 30% too narrow, by our tests.", "With spin–orbit coupling a gap in r²SCAN is usually too narrow, so it needn't be nearer the real one than the gap without."], "caution": "Some of these results are doubtful; see the notes after them.", "structure": {"cell": {"a": 6.57, "b": 8.997, "c": 14.893, "alpha": 72.64, "beta": 88.34, "gamma": 90.14}, "sites": [["Tl", "2i", 0.2191, 0.4447, 0.1186], ["Tl", "2i", 0.2761, 0.424, 0.6258], ["Tl", "2i", 0.2156, 0.9326, 0.6304], ["Tl", "2i", 0.2775, 0.9389, 0.138], ["H", "2i", 0.0261, 0.7333, 0.4935], ["H", "2i", 0.0201, 0.7735, 0.9906], ["H", "2i", 0.2359, 0.128, 0.8205], ["H", "2i", 0.2396, 0.5575, 0.3169], ["H", "2i", 0.2517, 0.5841, 0.811], ["H", "2i", 0.256, 0.1089, 0.3131], ["H", "2i", 0.4727, 0.7375, 0.9891], ["H", "2i", 0.479, 0.7742, 0.4911], ["P", "2i", 0.2596, 0.803, 0.3761], ["P", "2i", 0.2537, 0.8258, 0.8737], ["P", "2i", 0.2652, 0.3011, 0.3767], ["P", "2i", 0.2698, 0.3285, 0.8783], ["O", "2i", 0.1199, 0.3568, 0.9505], ["O", "2i", 0.1121, 0.8618, 0.9517], ["O", "2i", 0.1187, 0.6861, 0.4525], ["O", "2i", 0.1092, 0.203, 0.4462], ["O", "2i", 0.1436, 0.7318, 0.8204], ["O", "2i", 0.1665, 0.4577, 0.3165], ["O", "2i", 0.1657, 0.2295, 0.8207], ["O", "2i", 0.1488, 0.9491, 0.3235], ["O", "2i", 0.3209, 0.489, 0.8012], ["O", "2i", 0.3459, 0.7118, 0.313], ["O", "2i", 0.3369, 0.9815, 0.8126], ["O", "2i", 0.3235, 0.2145, 0.3018], ["O", "2i", 0.4312, 0.7204, 0.9269], ["O", "2i", 0.4567, 0.3399, 0.4202], ["O", "2i", 0.4349, 0.8555, 0.4306], ["O", "2i", 0.4662, 0.2514, 0.9179]], "relaxed_in": "r²SCAN", "before_relaxation": {"source": "a measured one from the Crystallography Open Database", "space_group": "P-1", "cell": {"a": 6.499, "b": 8.997, "c": 14.866, "alpha": 72.99, "beta": 87.97, "gamma": 89.92}, "sites": [["Tl", "2i", 0.2201, 0.4442, 0.1259], ["Tl", "2i", 0.2342, 0.4425, 0.6192], ["Tl", "2i", 0.2391, 0.9313, 0.6361], ["Tl", "2i", 0.2635, 0.9466, 0.1309], ["H", "2i", 0.02, 0.74, 0.49], ["H", "2i", 0.02, 0.78, 0.99], ["H", "2i", 0.24, 0.128, 0.82], ["H", "2i", 0.24, 0.55, 0.31], ["H", "2i", 0.251, 0.58, 0.81], ["H", "2i", 0.27, 0.1, 0.31], ["H", "2i", 0.48, 0.73, 0.99], ["H", "2i", 0.49, 0.77, 0.481], ["P", "2i", 0.26, 0.7983, 0.3772], ["P", "2i", 0.26, 0.8277, 0.8758], ["P", "2i", 0.268, 0.2985, 0.3749], ["P", "2i", 0.269, 0.3284, 0.8771], ["O", "2i", 0.112, 0.35, 0.946], ["O", "2i", 0.115, 0.864, 0.952], ["O", "2i", 0.116, 0.696, 0.45], ["O", "2i", 0.125, 0.187, 0.447], ["O", "2i", 0.151, 0.73, 0.824], ["O", "2i", 0.171, 0.447, 0.321], ["O", "2i", 0.173, 0.227, 0.819], ["O", "2i", 0.174, 0.952, 0.32], ["O", "2i", 0.32, 0.483, 0.803], ["O", "2i", 0.334, 0.701, 0.305], ["O", "2i", 0.334, 0.978, 0.814], ["O", "2i", 0.339, 0.203, 0.306], ["O", "2i", 0.44, 0.714, 0.93], ["O", "2i", 0.457, 0.337, 0.42], ["O", "2i", 0.46, 0.842, 0.417], ["O", "2i", 0.464, 0.239, 0.92]]}}, "values": {"formation_energy_eV_per_atom": -1.667, "energy_above_hull_meV_per_atom": 0, "cohesive_energy_eV_per_atom": 4.36, "band_gap_eV": 4.56, "gap_is_direct": false, "least_direct_gap_eV": 4.57, "density_g_per_cm3": 4.77, "volume_Å3_per_atom": 13.12, "magnetic_order": "none", "formation_energy_with_spin_orbit_eV_per_atom": -1.643, "band_gap_with_spin_orbit_eV": 4.32, "least_direct_gap_with_spin_orbit_eV": 4.33, "dimensions_of_bonding": 3, "is_polar": false, "nearest_neighbours_Å": {"H–O": 1.01, "P–O": 1.51, "Tl–O": 2.67}, "neighbours": {"Tl1": "9 O at 2.83 to 3.43 Å [3 more O at 3.82 to 3.91 Å]", "Tl2 and Tl3": "6 O at 2.67 to 3.17 Å [1 more O at 3.28 to 3.37 Å]", "Tl4": "7 O at 2.69 to 3.27 Å [1 more O at 3.48 Å]", "H1, H7 and H8": "1 O at 1.03 Å, facing 1 O at 1.48 to 1.49 Å (O–H···O 175 to 179°)", "H2, H3, H4, H5 and H6": "1 O at 1.01 to 1.02 Å, facing 1 O at 1.51 to 1.56 Å (O–H···O 176 to 179°)", "P1, P2, P3 and P4": "4 O at 1.51 to 1.58 Å", "O1, O5, O8 and O10": "1 P at 1.51 to 1.52 Å and 2 Tl at 2.77 to 2.93 Å", "O2 and O3": "1 H at 1.02 to 1.03 Å, 1 P at 1.57 to 1.58 Å and 2 Tl at 3.13 to 3.27 Å", "O4 and O11": "1 H at 1.48 to 1.51 Å (bonded to another atom), 1 P at 1.51 to 1.52 Å and 2 Tl at 2.81 to 3.17 Å", "O6, O7, O12, O13 and O15": "1 H at 1.01 to 1.03 Å, 1 P at 1.58 Å and 1 Tl at 2.91 to 2.99 Å (P–O–Tl 100 to 138°)", "O9": "1 H at 1.02 Å, 1 P at 1.58 Å and 2 Tl at 2.86 and 3.40 Å", "O14": "1 H at 1.48 Å (bonded to another atom), 1 P at 1.52 Å and 1 Tl at 2.67 Å (P–O–Tl 135°)", "O16": "1 H at 1.49 Å (bonded to another atom), 1 P at 1.52 Å and 2 Tl at 2.69 and 3.33 Å"}, "shortest_distances_of_other_pairs_Å": {"Tl–P": 3.39}, "lowest_mixture_of_other_formulas": [{"formula": "TlH5P2O8", "space_group": "C2/c", "share_of_atoms": 0.8, "formation_energy_eV_per_atom": -1.644, "structure_is_from": "the Materials Project"}, {"formula": "Tl3PO4", "space_group": "P6_3", "share_of_atoms": 0.2, "formation_energy_eV_per_atom": -1.68, "structure_is_from": "the Materials Project"}], "energy_above_that_mixture_meV_per_atom": -16}, "measured": ["Measured at 180 K: a = 6.499 Å, b = 8.997 Å, c = 14.866 Å, α = 72.99°, β = 87.97° and γ = 89.92° (Álvarez-Otero et al., Acta Crystallographica B, 2002; COD 2103432). The relaxed volume is 1.1% larger. In the measured cell, the relaxed fractional coordinates put the farthest atom 0.32 Å from its measured place.", "Measured on TlH2PO4 (monoclinic, P21/c): density 4.726 g/cm³.", "Measured on TlH2PO4 (phase not stated): density 4.726 g/cm³ (monoclinic).", "Measured: volume 13.03 Å³/atom (210 K, diffraction)."], "notes_on_the_results": {"notes": ["DFT reaches this structure both by itself and after a learned potential has taken the relaxation's first steps. No distortion of lower symmetry was looked for, except any that an order of spins or orbitals brings, so the crystal may be unstable against one.", "Through its 9 O, Tl1 shares edges with 2 Tl and 2 P, and corners with 3 Tl and 5 P. Through their 6 O, Tl2 and Tl3 each share edges with 1 Tl and 1 P, and corners with 3 Tl (Tl–O–Tl 119 to 128°) and 4 P. Through its 7 O, Tl4 shares edges with 1 Tl and 1 P, and corners with 5 Tl and 5 P. Through its 4 O, each P shares edges with 1 to 2 Tl, and corners with 3 to 6 Tl.", "Another structure of this formula, a measured one (COD 2003007) in space group P2_1/c, is level with the crystal, and has nearly the same volume.", "The relaxed crystal is itself among the listed phases, one from the Materials Project, and the Materials Project or the COD lists a sample in its space group.", "No moments survive from a start with parallel spins.", "The band gap is indirect, from a point near k = (−0.01, 0.1, 0.54) to the zone-boundary point k = (0, 0, 0.5). At their nearest, the two edges' k-points lie 0.07 Å⁻¹ apart. The least direct gap lies at the zone-boundary point k = (0, 0, 0.5). Here k is in the reciprocal axes of the conventional cell.", "Its band edges weren't searched for again with spin–orbit coupling, so its gap with that may be too wide."]}, "run_times": {"relaxation_and_ground_state": ["The learned potential PET-MAD, first guess at the structure, which DFT may not use (64 atoms): 31 s on 4 vCPUs (AMD EPYC).", "Our DFT code, r²SCAN single point, 3 runs (64 atoms): from 7 s (8 k-points) to 20 s (18 k-points, spin-polarised) on 16 vCPUs (AMD EPYC), summing to 45 s.", "Our DFT code, r²SCAN relaxation, 4 runs (64 atoms): from 19 s (8 k-points, 4 steps) to 55 s (18 k-points, 10 steps) on 16 vCPUs, summing to 2.2 min.", "Our DFT code, r²SCAN single point with band energies, 3 runs (64 atoms, 18 k-points): from 21 s (bands at 24 k-points) to 69 s (bands at 88 k-points) on 16 vCPUs, summing to 1.9 min.", "Our DFT code, r²SCAN+SOC single point with band energies (64 atoms, 8 k-points, bands at 12 k-points): 48 s on 16 vCPUs (Intel Xeon).", "Together these used 92 vCPU-minutes."]}}